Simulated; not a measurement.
{"formula": "Pa(SO4)2Br", "space_group": "P-3m1", "property": "refractive index and optical absorption", "method": {"name": "r²SCAN by independent particles, moved to HSE06's gap, without excitons, local fields, phonons or spin–orbit coupling", "program": "dft", "known_error": "In our tests on 54 crystals with direct gaps over 1.2 eV, it missed the refractive index measured below the gap by 3% on average, while Abbe numbers were about a quarter too high, and absorption near the edge was often only half the measured."}, "notes": ["The onsets share the error of HSE06's gap. In our three tests on gaps that end in an empty f level, HSE06 without spin–orbit coupling lay 0 to 1.1 eV above the measured optical gap.", "The remaining notes are on the crystal's structure and ground state.", "Few compounds of Pa have been made, so a missing competing phase is likelier than usual.", "Where empty 5f levels set the gap, that in r²SCAN can be far narrower than a hybrid functional's, and we haven't tested it against measurement.", "With spin–orbit coupling a gap in r²SCAN is usually too narrow, so it needn't be nearer the real one than the gap without."], "caution": "Some of these results are doubtful; see the notes after them.", "structure": {"cell": {"a": 6.026, "c": 5.859}, "sites": [["Pa", "1a", 0, 0, 0], ["S", "2d", "1/3", "2/3", 0.2341], ["Br", "1b", 0, 0, 0.5], ["O", "2d", "1/3", "2/3", 0.4764], ["O", "6i", 0.2017, 0.7983, 0.1336]], "relaxed_in": "r²SCAN", "starting_structure": "a calculated one from the Alexandria database"}, "values": {"refractive_index_at_long_wavelengths": 1.99, "electronic_permittivity": 3.97, "refractive_index_at_589_nm": 2.16, "refractive_index_at_589_nm_by_polarisation": {"across c": 2.01, "along c": 2.44}, "birefringence_at_long_wavelengths": 0.257, "birefringence_at_589_nm": 0.431, "abbe_number": null, "onset_of_direct_absorption_at_1_per_μm_eV": 2.65, "onset_above_band_gap_eV": 0.06, "onset_of_direct_absorption_at_10_per_μm_eV": 2.82, "direct_absorption_at_589_nm_per_μm": 0, "efficiency_of_an_ideal_solar_cell_0.5_μm_thick_by_direct_absorption_percent": 8.8}, "ground_state": {"method": "r²SCAN", "program": "dft", "energy_above_hull_meV_per_atom": 0, "magnetic_order": "none"}, "notes_on_the_results": {"notes": ["Every transition is moved up by 0.90 eV, which makes the least direct gap 2.64 eV, as in HSE06. The band gap in HSE06 is 2.59 eV, and without phonons nothing is absorbed between the two.", "The transition across r²SCAN's least direct gap, at L, is weak: its Kane energy 2|p|²/m is 0.01 eV, as a mean over polarisations (0.02 across c and 0.00 along c). No transition at that point up to 3.0 eV higher has a mean Kane energy of 1 eV.", "Some polarisation reaches 1 per μm at 2.64 eV, and at 2.77 eV all of them do, a spread of 0.12 eV. By axis, it is first reached at 2.64 eV across c and 2.77 eV along c. In between, the strongest absorption falls back to 1.5 per μm, at 2.76 eV.", "Up to 10 eV, the mean ε₂, smoothed by 0.1 eV, has 6 peaks, of which the lowest in energy and the most prominent are 4.4 at 2.9 eV, 5.2 at 3.8 eV, 2.0 at 6.7 eV and 2.4 at 8.0 eV.", "The mean index rises by 0.2667 from 656 to 486 nm, for an Abbe number of 4.4, which doesn't count, since the crystal absorbs at or near those wavelengths.", "Sunlight (AM1.5G) offers 5.2 mA/cm² above the band gap of 2.59 eV, of which a film 500 nm thick on a mirror, with no reflection at its front, absorbs 4.2 by direct transitions. With only the radiative loss of a perfect absorber with that gap, a film's efficiency would be 8.8%.", "Local fields, which are strong in a molecule or a molecular ion, would lower the index most along its bonds, and can halve the birefringence. If p, d or f levels of Pa form a band edge, spin–orbit coupling mixes them, which can brighten a weak or forbidden transition, though not one that parity forbids, and can shrink the spread between polarisations. r²SCAN misplaces the f levels of Pa, so the transitions from or to them are unreliable.", "Spin–orbit coupling, which is left out, narrows the least direct gap by 0.30 eV, and may move the onsets by as much. A solar cell's efficiency could be far from this one."]}, "run_times": {"this_property": ["HSE06 single point with band energies (12 atoms, 4×4×4 k-mesh, bands at 4 k-points): 63 s on 16 vCPUs (Intel Xeon).", "r²SCAN single point with independent-particle optics (12 atoms, 5×5×5 k-mesh, 91 bands, k·p interpolation between the k-points): 28 s on 4 vCPUs (Intel Xeon).", "r²SCAN single point with independent-particle optics (12 atoms, 5×5×5 k-mesh, 1 k-point for the optics, 31 empty bands): 11 s on 4 vCPUs (Intel Xeon).", "Together these used 19 vCPU-minutes."]}}